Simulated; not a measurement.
{"title": "SiH₄(g) + H* → SiH₃* + H₂(g), at a surface Si atom on H-covered Si(111)", "sort": "exchange with a surface group", "process": "epitaxy on Si from the vapour, or its doping, pretreatment or contamination", "equation": "SiH₄(g) + H* → SiH₃* + H₂(g)", "surface": "H-covered Si(111): unreconstructed. Each dangling bond bears H. The site is a surface Si atom. In the equation, * marks a group on the surface.", "molecules": ["silane"], "series": [{"series": "exchange with a surface group, as the face changes (reaction: SiH₄(g) + H* → SiH₃* + H₂(g); crystal: Si; cover of the other sites: H)", "what_changes": "the face", "here": "(111), at a surface Si atom"}, {"series": "exchange with a surface group, as the reaction changes (crystal: Si; face: (111); cover of the other sites: H; at a surface Si atom)", "what_changes": "the reaction", "here": "SiH₄(g) + H* → SiH₃* + H₂(g)"}, {"series": "exchange with a surface group, as the crystal changes (reaction: SiH₄(g) + H* → SiH₃* + H₂(g); face: (111); cover of the other sites: H)", "what_changes": "the crystal", "here": "Si, at a surface Si atom"}], "method": {"slab": "The slab has 8 atomic layers, and was built at the bulk's r²SCAN+rVV10 lattice constants. Its lowest two layers are held, as is the underside's ending of H. The top's reconstruction and cover were chosen, and weren't tested against others. For this record DFT relaxed all but the 27 held atoms of the slab's 90 (Si₇₂H₁₈), in a periodic cell of 11.53 by 11.53 Å at 120° (1.15 nm²) that is 30 Å high.", "dft": "Plane-wave PAW DFT in our DFT code, with a cutoff of 510 eV (around which the plane waves fade out), a 2×2 mesh of k-points shifted from Γ by 0.5 and 0.5 of a step, Gaussian smearing of 0.02 eV and a dipole correction. Each gas is one molecule in a box, at the same cutoff. Structures were converged on r²SCAN+rVV10's own forces, to 0.03 eV/Å unless a doubt says otherwise, by our optimiser, in which a learned potential only chooses the next point. Each energy is then a single point with a search for lower electronic states, magnetic ones included. The values in HSE06-D3(BJ), rev-vdW-DF2, RPBE and ωB97M-V are such single points on r²SCAN+rVV10's structures, and not those methods' own minima or saddles. RPBE has no dispersion term, so can put a state that dispersion binds, as it does a large adsorbed molecule, far too high.", "search": "Paths were searched with the potential PET-MAD (PET-MAD-S 1.6, learned from r²SCAN without spin), with D3(BJ) added. From 2 choices of reacting atoms it relaxed 112 poses with the bonds half made, tried to climb from 19 of them to saddles, and drove the bonds from 10 other starts, and found 11 paths, repeats included. The choices were of these sorts: the two bonds swap partners; the molecule's Si atom gives one of its own H atoms to the leaving group, and takes the surface's. 3 of the lowest paths were then tried in DFT. The record gives one that runs downhill from the gas if there is one, and otherwise the lowest, preferring those without side reactions. Each saddle has a negative curvature in DFT, and was followed down on both sides. A lower path, or another reaction altogether, may exist. Any barrier between the gas and the path's start wasn't searched for in DFT.", "clusters": "A value “on a cluster” is the slab's in ωB97M-V, plus the named method's less ωB97M-V's on H14Si5, which is cut from each structure around the reacting atoms, with H on its 9 cut bonds. A gas is its own cluster. Those runs are our DFT code's, all-electron and scalar-relativistic, with the functionals in x2c-TZVPPall with added diffuse functions, and with no counterpoise correction. CCSD(T) is on restricted Hartree–Fock orbitals, with a frozen core and frozen natural orbitals, in x2c-TZVPPall, and MP2 adds the step to x2c-QZVPPall with diffuse functions, without extrapolating. Whatever the cluster leaves out, such as most of a molecule's binding by dispersion, stays the hybrid's. As a test of the cut, the change from r²SCAN+rVV10 to ωB97M-V in the barrier differs by 0.01 eV between cluster and slab, or 0% of that value.", "zero_point_terms": "They are harmonic, from the vibrations of 10 atoms at and around the reacting bonds, with all the others held. Each is for r²SCAN+rVV10's own states, and needn't suit a method whose value is between others.", "warnings": "The optimiser's points go through the program's interface for dynamics, which can warn of a trajectory's energy whenever the search jumps to an unrelated structure. A real change of electronic state at a given structure shows against its single point, and is then listed as a doubt."}, "known_errors": ["This sort of step hasn't been checked against measurements. Where 17 of our saddles' energies from the gas were set against experiments, mostly for small molecules on silicon and metals, r²SCAN+rVV10 was off by 0.38 eV on average (70% of their mean size), and too low in 16. On the same structures the error was 0.30 eV (55%) in rev-vdW-DF2, 0.28 eV (51%) in RPBE.", "In 94 random steps of this kind, a second search with two to four times the tries found a path more than 0.1 eV lower, or one with no barrier, in 6, where barriers averaged 1.0 eV. Six slower ones hadn't ended, and neither search can find a mechanism that wasn't among its routes.", "On our structures, mostly of non-metals, VASP's single points repeated 133 of r²SCAN+rVV10's barriers to 0.008 eV on average (1% of their mean size), and 159 reaction energies to 0.012 eV (1%). A finer k-mesh moved such values by under 0.01 eV on average (under 1%), and by 0.17 eV at most.", "Energies are electronic ones, extrapolated to no smearing, with no zero-point, thermal or entropy terms and no spin–orbit coupling. They hold for this slab and coverage, and the slab's size wasn't varied for this case."], "reacting_bonds": {"site_and_mechanism": "the molecule's Si atom gives one of its own H atoms to the leaving group, and takes the surface's", "bonds_to_form": ["Si91–Si5", "Si91–H89", "H93–H92"], "bonds_to_break": ["Si91–H92", "Si91–H93", "Si5–H89"]}, "outcome": "One saddle was found on the path.", "values": [{"quantity": "barrier", "definition": "The energy of the saddle less that of the path's start.", "eV": {"r²SCAN+rVV10": 2.37, "CCSD(T) on a cluster": 2.57, "HSE06-D3(BJ)": 2.41, "rev-vdW-DF2": 2.25, "RPBE": 2.27, "ωB97M-V": 2.52}, "agreement": "The slab's 4 methods with dispersion span 0.27 eV, or 11% of r²SCAN+rVV10's value.", "zero_point_term_to_add_eV": {"r²SCAN+rVV10": -0.13}}, {"quantity": "saddle's energy from the gas", "definition": "The energy of the saddle less that of the reactants apart. It's negative where the saddle lies below the gas's level.", "eV": {"r²SCAN+rVV10": 2.25, "CCSD(T) on a cluster": 2.4, "HSE06-D3(BJ)": 2.2, "rev-vdW-DF2": 2.11, "RPBE": 2.36, "ωB97M-V": 2.34}, "agreement": "The slab's 4 methods with dispersion agree on the sign, and span 0.23 eV, or 10% of r²SCAN+rVV10's value. RPBE, without dispersion, has the same sign as r²SCAN+rVV10.", "zero_point_term_to_add_eV": {"r²SCAN+rVV10": -0.1}}, {"quantity": "reverse barrier", "definition": "The energy of the saddle less that of the path's end.", "eV": {"r²SCAN+rVV10": 2.45, "CCSD(T) on a cluster": 2.61, "HSE06-D3(BJ)": 2.55, "rev-vdW-DF2": 2.38, "RPBE": 2.31, "ωB97M-V": 2.51}, "agreement": "The slab's 4 methods with dispersion span 0.17 eV, or 7% of r²SCAN+rVV10's value.", "zero_point_term_to_add_eV": {"r²SCAN+rVV10": -0.02}}, {"quantity": "largest rise", "definition": "Each method's own largest rise from one state to a later one, between the reactants and the products, among the states that it calculated. In r²SCAN+rVV10 it's from the path's start to the saddle.", "eV": {"r²SCAN+rVV10": 2.37, "CCSD(T) on a cluster": 2.57, "HSE06-D3(BJ)": 2.41, "rev-vdW-DF2": 2.25, "RPBE": 2.36, "ωB97M-V": 2.52}, "agreement": "The slab's 4 methods with dispersion span 0.27 eV, or 11% of r²SCAN+rVV10's value.", "zero_point_term_to_add_eV": {"r²SCAN+rVV10": -0.13}}, {"quantity": "adsorption energy", "definition": "The energy of the path's start less that of the reactants apart. It's negative where the gas binds, before it reacts. Only places near the reacting sites were searched.", "eV": {"r²SCAN+rVV10": -0.12, "CCSD(T) on a cluster": -0.17, "HSE06-D3(BJ)": -0.21, "rev-vdW-DF2": -0.14, "RPBE": 0.09, "ωB97M-V": -0.17}, "agreement": "The slab's 4 methods with dispersion agree on the sign, and span 0.09 eV, or 75% of r²SCAN+rVV10's value. RPBE, without dispersion, has the opposite sign to r²SCAN+rVV10.", "zero_point_term_to_add_eV": {"r²SCAN+rVV10": 0.03}}, {"quantity": "reaction energy", "definition": "The energy of the products apart less that of the reactants apart. It's negative where the step releases energy. The surface after was relaxed from this path's end, and may not be in its lowest form.", "eV": {"r²SCAN+rVV10": -0.18, "CCSD(T) on a cluster": -0.17, "HSE06-D3(BJ)": -0.3, "rev-vdW-DF2": -0.22, "RPBE": 0.05, "ωB97M-V": -0.12}, "agreement": "The slab's 4 methods with dispersion agree on the sign, and span 0.18 eV, or 100% of r²SCAN+rVV10's value. RPBE, without dispersion, has the opposite sign to r²SCAN+rVV10.", "zero_point_term_to_add_eV": {"r²SCAN+rVV10": -0.1}}, {"quantity": "reaction energy before anything leaves", "definition": "The energy of the path's end less that of the reactants apart.", "eV": {"r²SCAN+rVV10": -0.2, "CCSD(T) on a cluster": -0.21, "HSE06-D3(BJ)": -0.35, "rev-vdW-DF2": -0.27, "RPBE": 0.05, "ωB97M-V": -0.16}, "agreement": "The slab's 4 methods with dispersion agree on the sign, and span 0.19 eV, or 95% of r²SCAN+rVV10's value. RPBE, without dispersion, has the opposite sign to r²SCAN+rVV10.", "zero_point_term_to_add_eV": {"r²SCAN+rVV10": -0.08}}, {"quantity": "desorption energy of what leaves", "definition": "The energy of the products apart less that of the path's end. It includes the surface's relaxation afterwards, and no barrier to it was searched for.", "eV": {"r²SCAN+rVV10": 0.02, "CCSD(T) on a cluster": 0.04, "HSE06-D3(BJ)": 0.05, "rev-vdW-DF2": 0.04, "RPBE": 0.0, "ωB97M-V": 0.04}, "agreement": "The slab's 4 methods with dispersion agree on the sign, and span 0.03 eV.", "zero_point_term_to_add_eV": {"r²SCAN+rVV10": -0.03}}], "rate_constants": {"about": "log₁₀ of rates in s⁻¹ over one saddle at one site, by harmonic transition-state theory. Each takes its method's energies, and r²SCAN+rVV10's quantum vibrations of the atoms that the zero-point terms cover, with those under 50 cm⁻¹ raised to that. The spread is that of the methods with dispersion. It isn't the whole error, since tunnelling, other paths, anharmonic motion and the other atoms' entropy are left out. None is given where a barrier is too low for the theory, or from a molecule that the method binds by under 3kT. They haven't been checked against measurements, and aren't rates of growth or etching.", "tables": [{"of": "From the gas over the saddle. It's for a free site and an ideal gas at 1 Torr, and holds while adsorbed molecules mostly desorb again. None is given where they would mostly fill the site.", "rates": [{"celsius": 400, "log10_per_second": {"r²SCAN+rVV10": -11.0, "CCSD(T) on a cluster": -12.1, "HSE06-D3(BJ)": -10.6, "rev-vdW-DF2": -9.9, "RPBE": -11.8, "ωB97M-V": -11.7}, "spread_in_decades": 2.2}, {"celsius": 600, "log10_per_second": {"r²SCAN+rVV10": -7.0, "CCSD(T) on a cluster": -7.9, "HSE06-D3(BJ)": -6.7, "rev-vdW-DF2": -6.2, "RPBE": -7.6, "ωB97M-V": -7.6}, "spread_in_decades": 1.7}, {"celsius": 800, "log10_per_second": {"r²SCAN+rVV10": -4.5, "CCSD(T) on a cluster": -5.2, "HSE06-D3(BJ)": -4.2, "rev-vdW-DF2": -3.8, "RPBE": -5.0, "ωB97M-V": -4.9}, "spread_in_decades": 1.4}, {"celsius": 1000, "log10_per_second": {"r²SCAN+rVV10": -2.7, "CCSD(T) on a cluster": -3.3, "HSE06-D3(BJ)": -2.5, "rev-vdW-DF2": -2.1, "RPBE": -3.1, "ωB97M-V": -3.1}, "spread_in_decades": 1.2}]}, {"of": "From the path's start over the saddle. The molecule can desorb instead, so this doesn't rank gases by how readily they react.", "rates": [{"celsius": 400, "log10_per_second": {"r²SCAN+rVV10": null, "CCSD(T) on a cluster": null, "HSE06-D3(BJ)": -3.7, "rev-vdW-DF2": null, "RPBE": null, "ωB97M-V": null}}]}]}, "states": {"about": "All of these are r²SCAN+rVV10's, unless a key names another method. An atom's number is its place in the cell, and a bonded neighbour is any atom within about 1.3 times the sum of the covalent radii, which at a saddle can be a mere contact. Energies count from the surface before the step, with any arriving gas far away. An imaginary wavenumber is from DFT's curvature along a direction that the optimiser's model gave, so its size is a lower limit. Stiff vibrations are the harmonic ones above 1300 cm⁻¹, of the atoms around the reacting bonds alone. Bader's charges are left out where their basins were doubtful, and on a slab with covalent bonds between like atoms, where their signs can mislead. Löwdin's are on another scale, and are too positive by the electrons that their orbitals miss, as their mean shows. A slab's gap and edges are those of the whole thin slab at its k-points, surface states and underside included, so they aren't the material's own. Those points omit Γ, so they can overstate even the slab's gap, and serve only to compare states. Where a molecule has no bound empty level, its LUMO is a state of its box. The dipole is the whole cell's, and is positive where its positive end is on top.", "in_order": [{"state": "the surface before the step", "is": "a minimum", "lengths_Å": {"Si5–H89": 1.5}, "stiff_vibrations_per_cm": [2144], "bonded_neighbours_Å": {"Si5": "H89 1.50, Si14 2.35, Si18 2.35, Si17 2.35", "H89": "Si5 1.50"}, "loewdin_charges_e": {"Si5": 0.15, "H89": -0.05, "mean of all atoms": 0.04}, "gap_eV": {"r²SCAN+rVV10": 1.26, "HSE06-D3(BJ)": 1.67}, "band_edges_from_the_vacuum_eV": {"r²SCAN+rVV10": {"highest_filled": -4.99, "lowest_empty": -3.74}, "HSE06-D3(BJ)": {"highest_filled": -5.22, "lowest_empty": -3.54}}, "dipole_e_Å": 0.0}, {"state": "the arriving gas", "is": "a molecule of SiH₄", "lengths_Å": {"H93–H92": 2.42, "Si91–H92": 1.48, "Si91–H93": 1.48}, "stiff_vibrations_per_cm": [2237, 2242, 2243, 2244], "bonded_neighbours_Å": {"Si91": "H94 1.48, H93 1.48, H92 1.48, H95 1.48", "H92": "Si91 1.48", "H93": "Si91 1.48"}, "loewdin_charges_e": {"Si91": 0.56, "H92": -0.08, "H93": -0.08, "mean of all atoms": 0.05}, "homo_lumo_gap_eV": {"r²SCAN+rVV10": 8.81, "HSE06-D3(BJ)": 9.0}}, {"state": "the path's start", "is": "a minimum", "energy_eV": -0.12, "lengths_Å": {"Si91–Si5": 4.29, "Si91–H89": 2.99, "H93–H92": 2.42, "Si91–H92": 1.48, "Si91–H93": 1.48, "Si5–H89": 1.5}, "stiff_vibrations_per_cm": [2147, 2229, 2235, 2237, 2239], "bonded_neighbours_Å": {"Si5": "H89 1.50, Si18 2.34, Si17 2.35, Si14 2.35", "H89": "Si5 1.50", "Si91": "H92 1.48, H93 1.48, H94 1.48, H95 1.48", "H92": "Si91 1.48", "H93": "Si91 1.48"}, "loewdin_charges_e": {"Si5": 0.16, "H89": -0.06, "Si91": 0.54, "H92": -0.07, "H93": -0.09, "mean of all atoms": 0.04}, "gap_eV": {"r²SCAN+rVV10": 1.26, "HSE06-D3(BJ)": 1.67}, "dipole_e_Å": -0.01}, {"state": "the saddle", "is": "a saddle", "energy_eV": 2.25, "lengths_Å": {"Si91–Si5": 4.1, "Si91–H89": 2.87, "H93–H92": 1.14, "Si91–H92": 1.65, "Si91–H93": 1.53, "Si5–H89": 1.5}, "angles_deg": {"H92–Si91–Si5": 162, "H93–Si91–Si5": 139, "H89–Si5–Si91": 29, "H92–Si91–H89": 161, "H93–Si91–H89": 153, "Si5–H89–Si91": 137, "Si91–H92–H93": 63, "Si91–H93–H92": 75}, "imaginary_wavenumber_per_cm": 1031, "stiff_vibrations_per_cm": [1684, 2121, 2126, 2200, 2221], "bonded_neighbours_Å": {"Si5": "H89 1.50, Si18 2.34, Si17 2.35, Si14 2.35", "H89": "Si5 1.50", "Si91": "H94 1.49, H95 1.49, H93 1.53, H92 1.65", "H92": "Si91 1.65", "H93": "Si91 1.53"}, "loewdin_charges_e": {"Si5": 0.16, "H89": -0.07, "Si91": 0.13, "H92": 0.11, "H93": 0.08, "mean of all atoms": 0.04}, "gap_eV": {"r²SCAN+rVV10": 1.26, "HSE06-D3(BJ)": 1.67}, "dipole_e_Å": 0.02}, {"state": "the path's end", "is": "a minimum", "energy_eV": -0.2, "lengths_Å": {"Si91–Si5": 2.34, "Si91–H89": 1.49, "H93–H92": 0.74, "Si91–H92": 4.73, "Si91–H93": 4.6, "Si5–H89": 3.18}, "stiff_vibrations_per_cm": [2201, 2211, 2213, 4415], "bonded_neighbours_Å": {"Si5": "Si91 2.34, Si14 2.35, Si18 2.35, Si17 2.35", "H89": "Si91 1.49", "Si91": "H94 1.49, H95 1.49, H89 1.49, Si5 2.34", "H92": "H93 0.74", "H93": "H92 0.74"}, "loewdin_charges_e": {"Si5": 0.01, "H89": -0.06, "Si91": 0.4, "H92": 0.04, "H93": 0.04, "mean of all atoms": 0.04}, "gap_eV": {"r²SCAN+rVV10": 1.26, "HSE06-D3(BJ)": 1.68}, "dipole_e_Å": 0.0}, {"state": "the surface after the step", "is": "a minimum", "lengths_Å": {"Si91–Si5": 2.34, "Si91–H89": 1.49, "Si5–H89": 3.18}, "stiff_vibrations_per_cm": [2203, 2214, 2215], "bonded_neighbours_Å": {"Si5": "Si91 2.34, Si14 2.35, Si18 2.35, Si17 2.35", "H89": "Si91 1.49", "Si91": "H89 1.49, H95 1.49, H94 1.49, Si5 2.34"}, "loewdin_charges_e": {"Si5": 0.01, "H89": -0.06, "Si91": 0.4, "mean of all atoms": 0.04}, "gap_eV": {"r²SCAN+rVV10": 1.26, "HSE06-D3(BJ)": 1.68}, "band_edges_from_the_vacuum_eV": {"r²SCAN+rVV10": {"highest_filled": -4.99, "lowest_empty": -3.74}, "HSE06-D3(BJ)": {"highest_filled": -5.23, "lowest_empty": -3.55}}, "dipole_e_Å": 0.0}, {"state": "the leaving gas", "is": "a molecule of H₂", "lengths_Å": {"H93–H92": 0.74}, "stiff_vibrations_per_cm": [4429], "bonded_neighbours_Å": {"H92": "H93 0.74", "H93": "H92 0.74"}, "loewdin_charges_e": {"H92": 0.04, "H93": 0.04, "mean of all atoms": 0.04}, "homo_lumo_gap_eV": {"r²SCAN+rVV10": 10.91, "HSE06-D3(BJ)": 11.49}}]}, "structures": {"about": "Positions in Å of the reacting groups and the atoms that hold them, with the vacuum along +z. The slab is periodic in its plane, so two bonded atoms may be printed a cell apart. The minima and saddles are r²SCAN+rVV10's.", "the path's start": "Si5 1.93 5.56 17.66; Si14 1.92 3.33 16.92; Si17 0.00 6.66 16.90; Si18 3.85 6.66 16.89; H89 1.94 5.59 19.15; Si91 1.16 4.11 21.63; H92 0.79 3.33 22.83; H93 2.07 3.30 20.78; H94 -0.06 4.44 20.85; H95 1.84 5.36 22.03", "the saddle": "Si5 1.93 5.56 17.66; Si14 1.92 3.32 16.93; Si17 0.00 6.66 16.90; Si18 3.85 6.66 16.89; H89 1.94 5.61 19.15; Si91 1.56 3.75 21.31; H92 0.91 3.01 22.63; H93 1.47 2.34 21.90; H94 0.16 4.20 21.15; H95 2.21 4.58 22.36", "the path's end": "Si5 1.92 5.55 17.68; Si14 1.92 3.33 16.90; Si17 0.00 6.66 16.90; Si18 3.85 6.66 16.90; H89 3.11 4.83 20.54; Si91 1.91 5.54 20.02; H92 -2.20 3.62 21.35; H93 -1.70 3.08 21.43; H94 0.69 4.87 20.52; H95 1.94 6.94 20.53"}, "run_times": ["relaxations with the learned potential PET-MAD and D3(BJ) (90 atoms): 19 s on 8 vCPUs (AMD EPYC).", "search for the step's paths with the learned potential PET-MAD and D3(BJ) (95 atoms): 1,895 s on 16 vCPUs (AMD EPYC).", "r²SCAN+rVV10 relaxation in our DFT code, with the learned potential PET-MAD choosing the steps, 4 runs (90 to 95 atoms): 34 to 130 s each on 16 vCPUs (AMD EPYC).", "r²SCAN+rVV10 single point in our DFT code, with a search for lower electronic states, 7 runs (90 to 95 atoms): 71 to 198 s each on 16 vCPUs (AMD EPYC, Intel Xeon).", "r²SCAN+rVV10 relaxation of a molecule in our DFT code, with the learned potential PET-MAD choosing the steps, 2 runs (2 to 5 atoms): 19 to 23 s each on 8 vCPUs (AMD EPYC).", "r²SCAN+rVV10 single point of a molecule in our DFT code, with a search for lower electronic states, 2 runs (2 to 5 atoms): 20 to 26 s each on 8 vCPUs (AMD EPYC).", "r²SCAN+rVV10 search for saddles and their ends in our DFT code, with the learned potential PET-MAD choosing the steps (95 atoms): 771 s on 16 vCPUs (AMD EPYC).", "rev-vdW-DF2 single point of a molecule in our DFT code, with a search for lower electronic states, 2 runs (2 to 5 atoms): 10 to 24 s each on 8 vCPUs (AMD EPYC).", "RPBE single point of a molecule in our DFT code, with a search for lower electronic states, 2 runs (2 to 5 atoms): 6 to 11 s each on 8 vCPUs (AMD EPYC).", "HSE06-D3(BJ) single point of a molecule in our DFT code, with a search for lower electronic states, 2 runs (2 to 5 atoms): 15 to 27 s each on 8 vCPUs (AMD EPYC).", "ωB97M-V single point of a molecule in our DFT code, with a search for lower electronic states, 2 runs (2 to 5 atoms): 37 to 66 s each on 8 vCPUs (AMD EPYC).", "rev-vdW-DF2 single point in our DFT code, with a search for lower electronic states (90 atoms): 37 s on 16 vCPUs (AMD EPYC).", "RPBE single point in our DFT code, with a search for lower electronic states (90 atoms): 28 s on 16 vCPUs (AMD EPYC).", "HSE06-D3(BJ) single point in our DFT code, with a search for lower electronic states (90 atoms): 21 s on one H200.", "ωB97M-V single point in our DFT code, with a search for lower electronic states (90 atoms): 44 s on one H200.", "rev-vdW-DF2 single points on 4 structures in our DFT code, with a search for lower electronic states (95 atoms): 275 s on 16 vCPUs (AMD EPYC).", "RPBE single points on 4 structures in our DFT code, with a search for lower electronic states (95 atoms): 185 s on 16 vCPUs (AMD EPYC).", "HSE06-D3(BJ) single points on 4 structures in our DFT code, with a search for lower electronic states (95 atoms): 70 s on one H200.", "ωB97M-V single points on 4 structures in our DFT code, with a search for lower electronic states (95 atoms): 190 s on one H200.", "r²SCAN+rVV10 force constants by finite differences in our DFT code, 5 runs (90 to 95 atoms): 163 to 643 s each on 16 vCPUs (AMD EPYC, Intel Xeon).", "r²SCAN+rVV10 force constants by finite differences in our DFT code, 2 runs (2 to 5 atoms): 48 to 50 s each on 8 vCPUs (AMD EPYC).", "single points of a molecule or a capped cluster in HSE06-D3(BJ), ωB97M-V, r²SCAN+rVV10, in a triple-zeta basis, in our DFT code, 7 runs (2 to 19 atoms): 3 to 29 s each on 8 vCPUs (AMD EPYC, Intel Xeon).", "CCSD(T) of a molecule or a capped cluster in a triple-zeta basis, with MP2 in a quadruple-zeta one, in our DFT code, 7 runs (2 to 19 atoms): 4 to 247 s each on 8 vCPUs (AMD EPYC, Intel Xeon)."]}